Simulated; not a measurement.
{"formula": "V2GeC", "space_group": "P6_3/mmc", "property": "the elastic constants, and the bulk, shear and Young's moduli", "method": {"name": "small strains, starting from the crystal as relaxed in OFR2", "program": "VASP 6.6.1", "run_in": "OFR2", "as_run": ["VASP strained the relaxed crystal, in OFR2."], "in_general": "The cell is strained slightly along each independent direction, its atoms are relaxed, and the elastic constants are read from the stresses, in the ground state's own method and magnetic order. The moduli are Hill's means for a dense polycrystal at 0 K. They say how a perfect crystal gives at first, and nothing of when it yields or breaks. Our DFT code, VASP or ABINIT gives the forces and stresses, and our own scripts fit the constants to them. Outside our DFT code they also relax the atoms, and they correct VASP's stress for its cutoff."}, "notes": ["VASP strained the relaxed crystal, in OFR2."], "values": {"bulk_modulus_in_GPa": 198, "shear_modulus_in_GPa": 107, "Young's_modulus_in_GPa": 272}, "structure": {"cell": {"a": 2.998, "c": 11.967}, "sites": [["V", "4f", "1/3", "2/3", 0.5894], ["Ge", "2c", "1/3", "2/3", 0.25], ["C", "2a", 0, 0, 0]], "relaxed_in": "OFR2", "starting_structure": "a calculated one from the Materials Project"}, "notes_on_the_results": {"notes": ["Elastic constants in GPa (atoms relaxed under strains of about 2%, x along a and y in the plane of a and b): C₁₁ = 300, C₁₂ = 136, C₁₃ = 152, C₃₃ = 306, C₄₄ = 166.", "A polycrystal, by Hill's mean: bulk modulus 198 GPa, shear modulus 107 GPa, Young's modulus 272 GPa, Poisson's ratio 0.27."]}, "run_times": {"this_calculation": ["The learned potential PET-OMat, finite-difference Hessian to precondition DFT's relaxation, 4 runs (8 atoms): 8 to 13 s each on 4 vCPUs (AMD EPYC), summing to 45 s.", "VASP, OFR2 relaxation in a fixed cell for the elastic constants, 2 runs (8 atoms, 3,174 k-points, 3 steps): 7.0 to 10 min each on 16 vCPUs (AMD EPYC).", "VASP, OFR2 relaxation in a fixed cell for the elastic constants, 2 runs (8 atoms, 3,174 k-points): 23 min (3 steps) and 49 min (4 steps) on 32 vCPUs.", "Together these used 43 vCPU-hours."]}}